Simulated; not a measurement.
{"material": "amorphous SiO₂/largely crystalline HfO₂ with an oxide layer of Pm, at 10.9×10¹⁴ cations/cm²", "family": "thinner and thicker dipole layers between amorphous silica and largely crystalline hafnia", "design": {"dopant": "Pm", "codopant": null, "share": 50, "cations": 12}, "added_cations_1e14_per_cm2": {"Pm": 10.88}, "method": "Learned potentials made this structure. NEP89 quenched the two films, and PET-MAD relaxed them, and then, with every mass set to 25 u, melted the middle of the stack at 5000 K, held it at 3200 K for 4.5 ps, cooled it to 1400 K in 9 ps and then to 100 K, and relaxed it. r²SCAN in our DFT code at 500 eV (PAW, Γ point, dipole correction) then relaxed it for up to 12 steps, towards 0.12 eV/Å. Atoms tagged 0 stayed where the potentials put them, and those tagged 2 moved as one body. The undoped stacks' and crystalline oxides' values were calculated beforehand in our DFT code, with the same PAW files. A threshold shift is the vacuum step of a blank, which is the same stack with a layer of HfO₂, less this stack's. The learned potential is poor for open 4f shells, so it melted La in place of Pm, and only the DFT relaxation tells the two apart. There Pm is trivalent, with its 4f electrons held in the core, so their levels are left out of the gap. The blank's layer has as many cations as this one. What HSE06 adds to the blank is taken from a blank with eight. No cell was tested for whether bonds still join the silica to the hafnia.", "check_against_measurements": "At this dose the method failed its check. With La, Al and Y, mean shifts from the blank were 0.37 V off, where predicting no shift gives 0.29, though the three came out in the measured order. From the stack with no layer, which wasn't the check's zero, they were 0.20 V off. The measured values were interpolated or scaled from other doses, and the other elements and quantities are unchecked at this one. No measured shift was compared for Pm.", "limits": "There is no silicon channel, gate metal or fixed charge, and the layer was put at the interface by hand. The potentials have no explicit long-range electrostatics. PET-MAD's energies favour large dipoles more than r²SCAN's do, so it probably exaggerates differences between layers. The slab's free faces can set its gap. The melt's height is fixed by an assumed volume for each oxide, which the added thickness mostly repeats.", "note": "This is one small glass. Its step scatters from glass to glass by 0.6 to 1.2 V, depending on the layer, so only the mean of many is a prediction. A state's shares are as our DFT code divides it among the atoms, and another division would give other shares.", "caution": "Some of these results are doubtful; see the notes after them.", "zero_of_the_shifts": "The blank only adds HfO₂ to HfO₂, which should shift nothing, yet its vacuum step lies 0.41 ± 0.05 V from that of the stack with no layer, for an unknown cause. So the zero of these shifts is unsure by about that much, and those from the blank were mostly more negative than the measured ones.", "threshold_shift_of_all_cells_V": {"mean": -0.833, "standard_error": 0.078, "cells": 128, "mean_from_the_stack_with_no_layer": -0.423}, "r2SCAN": {"vacuum_step_hafnia_less_silica_eV": -1.989, "slab_gap_eV": 4.0, "highest_filled_state_shares": {"Si": 0.03, "O": 0.95, "Hf": 0.0, "Pm": 0.01}, "lowest_empty_state_shares": {"Si": 0.0, "O": 0.4, "Hf": 0.6, "Pm": 0.0}, "threshold_shift_V": 0.266, "largest_force_left_eV_per_angstrom": 0.082, "dopants": {"Pm": {"effective_coordination_number": 5.48, "oxygen_bond_angstrom": 2.366, "share_of_its_oxygens_on_Si": 0.44, "share_of_its_oxygens_on_Hf": 0.44}}, "Si_O_Si_bridges": 41, "oxygens_on_one_Si": 14, "O_O_bonds": 0}, "structure_from_the_learned_potentials": {"cell_angstrom": [10.5, 10.5, 31.0], "elements": "Si Si O O Si O O Si O Si Si Si O O O O Si Si O O O O Si O O O O O Si O Si O O O O O Si O Si O Si O O O O O O O O O Si O Si Si Si Si O Si O O O O O Si Si O O O O O O Si O O O O O O Hf O O O O O Hf O O Hf O Hf O O Hf O O O Hf Hf O Hf Hf O O Hf O O O O Hf Hf O Hf Hf Hf O O O O Hf O O O O O O O Hf O Hf Hf O O Hf O O O O Hf Hf Hf O Hf O O Pm O Pm Pm O O O O Pm O Pm O O Pm O Pm O Pm O O O Pm O Pm Pm O O O Pm O", "tags": "100111101110010111010010101001011010100111000111111010001110000100111010112212212112222221111121121222211212222121211112221111112122212121211122111111111111111111111111111111", "positions_angstrom": [[5.872, 5.381, 15.254], [10.06, 7.42, 6.453], [2.42, 7.739, 7.592], [4.67, 5.469, 12.25], [6.053, 2.442, 14.596], [0.71, 3.291, 9.767], [6.074, 5.927, 9.843], [6.4, 3.985, 7.0], [5.35, 10.096, 10.385], [5.315, 4.917, 10.931], [1.828, 2.66, 13.844], [7.18, 6.887, 6.147], [9.618, 8.591, 7.505], [3.773, 9.862, 12.434], [2.889, 2.609, 8.516], [0.706, 9.327, 9.948], [0.788, 2.332, 11.118], [7.324, 4.839, 9.709], [6.654, 5.325, 6.057], [10.124, 5.435, 12.567], [2.307, 5.9, 5.796], [6.117, 7.909, 5.416], [6.615, 7.466, 13.128], [0.992, 3.598, 6.99], [4.028, 4.235, 10.181], [8.722, 7.001, 5.587], [1.613, 7.75, 11.958], [6.251, 1.048, 8.563], [8.091, 9.01, 7.87], [6.602, 3.864, 10.856], [3.432, 8.661, 8.442], [9.931, 2.03, 11.873], [2.694, 1.267, 13.896], [0.709, 1.144, 8.437], [7.659, 6.336, 12.501], [4.889, 4.062, 7.569], [9.065, 6.202, 11.624], [2.571, 5.163, 8.27], [4.986, 8.916, 6.041], [0.033, 9.602, 12.619], [1.523, 0.112, 9.389], [9.577, 7.654, 11.134], [0.806, 8.001, 5.549], [0.138, 6.085, 7.214], [6.625, 2.439, 6.418], [5.539, 6.496, 20.34], [4.68, 5.407, 16.405], [7.398, 5.35, 15.828], [1.722, 3.12, 12.257], [8.732, 5.375, 10.256], [4.567, 9.01, 11.228], [2.778, 10.134, 8.434], [0.374, 8.601, 11.375], [1.266, 2.675, 8.324], [3.678, 4.028, 8.636], [6.469, 0.862, 6.939], [5.555, 8.021, 12.026], [4.054, 0.352, 13.747], [2.462, 6.806, 14.348], [7.447, 4.266, 8.199], [7.717, 10.283, 6.883], [4.834, 8.659, 7.648], [3.55, 8.438, 5.355], [6.753, 0.203, 9.873], [1.484, 5.181, 7.044], [7.299, 7.582, 7.633], [1.743, 1.034, 10.724], [7.771, 9.511, 9.359], [0.418, 2.316, 14.579], [5.354, 0.035, 6.014], [3.662, 8.258, 10.054], [2.321, 7.546, 5.977], [8.066, 5.979, 20.022], [1.969, 3.744, 17.739], [3.747, 4.358, 25.594], [6.192, 7.852, 25.642], [7.895, 0.869, 21.973], [6.512, 6.1, 23.83], [7.629, 0.852, 24.11], [0.66, 8.181, 16.245], [3.791, 6.097, 23.634], [2.769, 9.816, 19.817], [8.921, 10.236, 15.746], [9.046, 9.6, 23.633], [7.629, 4.351, 24.116], [9.0, 7.852, 25.591], [3.746, 0.853, 25.585], [2.38, 7.849, 24.112], [6.187, 0.848, 25.635], [1.485, 4.291, 19.75], [8.667, 7.712, 18.134], [5.91, 0.627, 18.408], [9.181, 9.615, 21.562], [10.436, 4.537, 21.29], [8.993, 0.854, 25.586], [6.169, 4.683, 18.483], [4.733, 6.278, 18.296], [10.294, 6.1, 25.219], [10.309, 7.957, 21.019], [2.38, 4.351, 24.116], [5.045, 9.598, 25.213], [6.511, 2.602, 23.828], [1.266, 9.601, 23.832], [6.602, 4.356, 20.442], [0.442, 0.068, 18.624], [6.191, 4.347, 25.645], [5.929, 7.857, 18.04], [9.039, 2.605, 23.634], [5.043, 6.099, 25.221], [2.377, 0.852, 24.114], [3.79, 2.608, 23.635], [9.333, 6.205, 21.553], [7.632, 7.85, 24.115], [4.004, 2.605, 21.574], [1.261, 6.1, 23.825], [0.246, 2.614, 19.728], [10.059, 5.57, 15.848], [5.081, 0.857, 21.784], [9.349, 2.676, 21.38], [8.998, 4.358, 25.591], [3.793, 9.598, 23.629], [1.26, 2.601, 23.824], [2.59, 0.838, 21.984], [3.058, 7.787, 21.896], [2.799, 2.485, 19.947], [9.217, 2.946, 16.907], [1.45, 0.911, 20.151], [5.615, 9.281, 20.465], [10.292, 9.6, 25.221], [3.909, 5.95, 21.515], [0.942, 7.848, 25.641], [0.936, 0.852, 25.643], [5.042, 2.601, 25.22], [7.988, 4.338, 22.015], [0.94, 4.348, 25.642], [5.169, 4.356, 21.878], [3.749, 7.851, 25.584], [3.893, 9.636, 21.474], [10.291, 2.601, 25.218], [7.16, 7.92, 19.651], [7.937, 2.682, 19.972], [6.508, 0.763, 20.355], [6.516, 9.599, 23.822], [9.039, 6.102, 23.633], [2.397, 5.576, 12.43], [5.434, 2.638, 20.084], [7.815, 1.166, 16.966], [8.573, 0.415, 12.928], [0.477, 5.77, 18.833], [7.885, 7.886, 21.917], [2.977, 1.066, 17.361], [7.458, 0.902, 11.094], [1.862, 5.749, 16.246], [5.816, 6.752, 14.374], [1.767, 8.864, 14.183], [2.578, 4.362, 21.891], [5.691, 4.004, 14.365], [0.718, 8.211, 18.612], [5.705, 2.038, 16.119], [4.199, 9.665, 17.475], [7.651, 2.199, 14.435], [4.323, 2.823, 17.894], [5.316, 1.359, 13.596], [10.407, 0.756, 21.475], [2.405, 3.99, 14.534], [8.81, 7.977, 15.772], [3.341, 5.344, 19.602], [8.781, 5.041, 17.803], [0.812, 1.816, 16.949], [8.077, 9.795, 19.884], [3.994, 9.856, 15.018], [7.536, 8.649, 13.724], [9.204, 4.083, 14.314], [3.139, 7.457, 17.789]]}, "structure_after_r2SCAN": {"cell_angstrom": [10.5, 10.5, 31.0], "elements": "Si Si O O Si O O Si O Si Si Si O O O O Si Si O O O O Si O O O O O Si O Si O O O O O Si O Si O Si O O O O O O O O O Si O Si Si Si Si O Si O O O O O Si Si O O O O O O Si O O O O O O Hf O O O O O Hf O O Hf O Hf O O Hf O O O Hf Hf O Hf Hf O O Hf O O O O Hf Hf O Hf Hf Hf O O O O Hf O O O O O O O Hf O Hf Hf O O Hf O O O O Hf Hf Hf O Hf O O Pm O Pm Pm O O O O Pm O Pm O O Pm O Pm O Pm O O O Pm O Pm Pm O O O Pm O", "tags": "100111101110010111010010101001011010100111000111111010001110000100111010112212212112222221111121121222211212222121211112221111112122212121211122111111111111111111111111111111", "positions_angstrom": [[6.045, 5.23, 14.802], [10.06, 7.42, 6.453], [2.42, 7.739, 7.592], [4.655, 5.757, 12.077], [6.122, 2.45, 14.108], [0.682, 3.306, 9.739], [6.07, 5.996, 9.712], [6.4, 3.985, 7.0], [5.357, 10.199, 10.389], [5.322, 5.048, 10.853], [2.05, 2.735, 13.706], [7.18, 6.887, 6.147], [9.618, 8.591, 7.505], [3.782, 9.776, 12.34], [2.889, 2.609, 8.516], [0.734, 9.358, 9.95], [0.827, 2.386, 11.095], [7.332, 4.922, 9.659], [6.654, 5.325, 6.057], [10.262, 5.363, 12.313], [2.307, 5.9, 5.796], [6.117, 7.909, 5.416], [6.841, 7.551, 13.049], [0.992, 3.598, 6.99], [4.056, 4.247, 10.173], [8.722, 7.001, 5.587], [1.701, 7.701, 11.837], [6.251, 1.048, 8.563], [8.091, 9.01, 7.87], [6.629, 4.013, 10.866], [3.432, 8.661, 8.442], [10.005, 2.145, 11.946], [2.877, 1.327, 13.759], [0.709, 1.144, 8.437], [7.825, 6.395, 12.406], [4.889, 4.062, 7.569], [9.177, 6.215, 11.484], [2.571, 5.163, 8.27], [4.986, 8.916, 6.041], [0.156, 9.543, 12.667], [1.539, 0.133, 9.385], [9.65, 7.694, 11.063], [0.806, 8.001, 5.549], [0.138, 6.085, 7.214], [6.625, 2.439, 6.418], [5.863, 6.386, 19.78], [4.875, 5.172, 15.974], [7.57, 4.956, 15.296], [1.846, 3.184, 12.126], [8.767, 5.465, 10.104], [4.679, 8.998, 11.157], [2.778, 10.134, 8.434], [0.455, 8.592, 11.358], [1.266, 2.675, 8.324], [3.678, 4.028, 8.636], [6.469, 0.862, 6.939], [5.808, 8.166, 11.955], [4.171, 0.355, 13.547], [2.71, 6.74, 14.12], [7.447, 4.266, 8.199], [7.717, 10.283, 6.883], [4.834, 8.659, 7.648], [3.55, 8.438, 5.355], [6.787, 0.222, 9.866], [1.484, 5.181, 7.044], [7.299, 7.582, 7.633], [1.74, 1.062, 10.718], [7.752, 9.488, 9.358], [0.66, 2.446, 14.467], [5.354, 0.035, 6.014], [3.762, 8.237, 10.018], [2.321, 7.546, 5.977], [8.413, 5.826, 19.446], [2.171, 3.611, 17.18], [4.196, 4.198, 24.99], [6.641, 7.693, 25.038], [8.322, 0.723, 21.383], [6.961, 5.941, 23.226], [8.078, 0.693, 23.506], [1.004, 8.31, 15.925], [4.24, 5.938, 23.03], [3.122, 9.514, 19.265], [9.326, 10.642, 15.645], [9.495, 9.44, 23.029], [8.078, 4.192, 23.512], [9.449, 7.693, 24.987], [4.195, 0.694, 24.981], [2.829, 7.69, 23.508], [6.636, 0.688, 25.031], [1.748, 4.152, 19.148], [8.842, 7.597, 17.566], [6.25, 0.432, 17.824], [9.645, 9.498, 20.912], [10.795, 4.34, 20.689], [9.442, 0.695, 24.982], [6.548, 4.624, 17.916], [5.033, 6.176, 17.75], [10.743, 5.94, 24.615], [10.733, 7.786, 20.443], [2.83, 4.192, 23.512], [5.494, 9.439, 24.61], [6.96, 2.443, 23.224], [1.715, 9.441, 23.228], [6.982, 4.16, 19.822], [0.613, -0.275, 18.349], [6.64, 4.188, 25.042], [6.151, 7.793, 17.529], [9.488, 2.446, 23.03], [5.492, 5.939, 24.618], [2.826, 0.693, 23.51], [4.239, 2.449, 23.031], [9.713, 6.051, 20.934], [8.081, 7.69, 23.512], [4.395, 2.478, 20.973], [1.71, 5.94, 23.221], [0.577, 2.403, 19.071], [10.27, 5.68, 15.366], [5.491, 0.734, 21.191], [9.728, 2.456, 20.766], [9.447, 4.198, 24.988], [4.242, 9.438, 23.025], [1.709, 2.441, 23.22], [3.014, 0.666, 21.347], [3.438, 7.629, 21.336], [3.101, 2.46, 19.45], [9.434, 3.033, 16.572], [1.914, 0.735, 19.479], [5.953, 9.146, 19.896], [10.742, 9.44, 24.617], [4.276, 5.787, 20.927], [1.391, 7.689, 25.038], [1.385, 0.693, 25.039], [5.491, 2.441, 24.617], [8.371, 4.156, 21.404], [1.39, 4.189, 25.038], [5.562, 4.205, 21.26], [4.198, 7.692, 24.98], [4.285, 9.482, 20.921], [10.74, 2.442, 24.615], [7.455, 7.796, 19.117], [8.249, 2.432, 19.376], [6.891, 0.626, 19.761], [6.965, 9.44, 23.218], [9.488, 5.943, 23.029], [2.451, 5.564, 12.269], [5.731, 2.502, 19.405], [7.803, 1.535, 16.482], [8.752, 0.428, 12.799], [0.79, 5.708, 18.271], [8.312, 7.723, 21.33], [2.965, 0.897, 17.352], [7.584, 0.902, 11.041], [2.013, 5.648, 15.912], [6.03, 6.757, 14.226], [2.105, 8.757, 13.947], [2.978, 4.225, 21.362], [5.761, 3.981, 13.748], [1.309, 8.065, 18.241], [5.676, 2.132, 15.634], [4.479, 9.569, 17.152], [7.741, 2.182, 14.099], [4.326, 2.773, 17.392], [5.446, 1.279, 13.182], [10.85, 0.642, 20.926], [2.703, 4.068, 14.276], [9.291, 8.374, 15.529], [3.652, 5.175, 19.014], [8.986, 5.187, 17.199], [0.707, 1.567, 16.647], [8.399, 9.637, 19.356], [4.167, 9.897, 14.85], [7.766, 8.734, 13.675], [9.407, 4.023, 14.011], [3.41, 7.355, 17.301]]}, "notes_on_the_results": {"known_limit": "Where our DFT code holds a lanthanide's 4f shell in the core, it uses pslibrary's PAW files with an added f projector. That projector was set by agreement with VASP, so a repeat in VASP isn't wholly independent. "}, "run_times": ["melt and quench of 2 cells with the learned potential PET-MAD, 64 runs (174 atoms): 4,081 to 6,000 s each on 4 vCPUs (AMD EPYC).", "r²SCAN relaxation in our DFT code, 128 runs (174 atoms): 169 to 997 s each on 16 vCPUs (AMD EPYC, Intel Xeon).", "HSE06 single point in our DFT code, 4 runs (174 atoms): 548 to 1,548 s each on 16 vCPUs (AMD EPYC, Intel Xeon)."]}